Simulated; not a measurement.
{"formula": "La2MnAgN", "space_group": "P4/mmm", "property": "relaxed structure and formation energy", "method": {"name": "r²SCAN", "program": "dft", "known_error": "On magnetic metals in our tests, it missed measured formation enthalpies by 0.08 eV per atom and volumes by 2% on average. Its competing phases and elements may have used any of our builds. Put on one zero, their energies agreed within 0.13 meV per atom in nine of ten, but about one magnetic run in fifty ended in another state."}, "notes": ["A learned potential took the relaxation's first steps, and DFT finished it. No distortion of lower symmetry was looked for, except any that an order of spins or orbitals brings, so the crystal may be unstable against one.", "The hull is built from a list of measured and predicted phases of these elements, in the same method. Most of those were relaxed by a learned potential and then loosely by DFT, which in a few left the potential's cell as it was.", "In our tests the cohesive energies of 22 transition metals missed by 0.4 eV per atom on average, and a compound carries its elements' errors in proportion.", "The states at the Fermi level are averaged over about 0.1 eV.", "Our list of phases has no other structure of this formula, so none was compared.", "r²SCAN can give a metal moments that are too large, or that the real one lacks, and can choose the wrong order."], "structure": {"cell": {"a": 5.317, "c": 3.818}, "sites": [["La", "2e", 0, 0.5, 0.5], ["Mn", "1a", 0, 0, 0], ["Ag", "1c", 0.5, 0.5, 0], ["N", "1b", 0, 0, 0.5]], "relaxed_in": "r²SCAN", "before_relaxation": {"source": "a calculated one from the Alexandria database", "space_group": "P4/mmm", "cell": {"a": 5.333, "c": 3.701}, "sites": [["La", "2e", 0, 0.5, 0.5], ["Mn", "1a", 0, 0, 0], ["Ag", "1c", 0.5, 0.5, 0], ["N", "1b", 0, 0, 0.5]]}}, "values": {"formation_energy_eV_per_atom": -0.718, "energy_above_hull_meV_per_atom": 3, "cohesive_energy_eV_per_atom": 4.47, "band_gap_eV": 0.0, "states_at_fermi_level_per_eV_per_atom": 0.75, "unenhanced_sommerfeld_coefficient_mJ_per_K2_per_mol_of_atoms": 1.77, "density_g_per_cm3": 6.99, "volume_Å3_per_atom": 21.59, "magnetic_order": "antiferromagnetic", "kind_of_order_is_decided_in_this_method": true, "net_moment_μB_per_formula_unit": 0.0, "dimensions_of_bonding": 3, "is_polar": false, "nearest_neighbours_Å": {"Mn–N": 1.91, "La–N": 2.66, "La–Ag": 3.27}, "neighbours": {"La": "2 N at 2.66 Å (180° apart), 4 Mn at 3.27 Å, 4 Ag at 3.27 Å and 6 La (4 at 3.76 and 2 at 3.82 Å)", "Mn": "2 N at 1.91 Å (180° apart) and 8 La at 3.27 Å", "Ag": "8 La at 3.27 Å", "N": "2 Mn at 1.91 Å (180° apart) and 4 La at 2.66 Å [NMn₂La₄ octahedron]"}, "shortest_distances_of_other_pairs_Å": {"Mn–Ag": 3.76, "Mn–Mn": 3.82, "Ag–Ag": 3.82}, "lowest_mixture_of_other_formulas": [{"formula": "La3AgN", "space_group": "Pnma", "share_of_atoms": 0.333, "formation_energy_eV_per_atom": -0.757, "structure_is_by_analogy": true}, {"formula": "LaN", "space_group": "I4mm", "share_of_atoms": 0.267, "formation_energy_eV_per_atom": -1.531, "structure_is_from": "our own calculations"}, {"formula": "LaAg2", "space_group": "Imma", "share_of_atoms": 0.2, "formation_energy_eV_per_atom": -0.3, "structure_is_from": "the Materials Project"}, {"formula": "Mn", "share_of_atoms": 0.2}], "energy_above_that_mixture_meV_per_atom": 3}, "notes_on_the_results": {"notes": ["The formation energy is relative to double hcp La, antiferromagnetic δ-Mn (lower in r²SCAN than its usual form), fcc Ag and N₂ molecules.", "The LaN in the mixture lies 12 meV per atom below a measured form, which is in space group Fm-3m (COD 1537959)."]}, "run_times": {"relaxation_and_ground_state": ["The learned potential PET-OMat, first guess at the structure, which DFT may not use (5 atoms): 12 s on 4 vCPUs (Intel Xeon).", "r²SCAN single point, 8 runs (spin-polarised): from 12 s (5 atoms, 384 k-points, light settings) to 39 s (10 atoms, 192 k-points, light settings) on 4 vCPUs, summing to 3.1 min.", "r²SCAN single point, 4 runs (spin-polarised): from 15 s (20 atoms, 96 k-points, light settings) to 42 s (20 atoms, 256 k-points) on 16 vCPUs (AMD EPYC), summing to 96 s.", "r²SCAN relaxation, 2 runs (5 atoms, 350 k-points, spin-polarised): 14 s (2 steps) and 39 s (5 steps) on 4 vCPUs (Intel Xeon).", "r²SCAN relaxation, 3 runs (spin-polarised, 5 steps): from 11 s (10 atoms, 245 k-points) to 38 s (20 atoms, 105 k-points) on 16 vCPUs (AMD EPYC), summing to 66 s.", "r²SCAN single point with band energies (10 atoms, 512 k-points, bands at 123 k-points, spin-polarised): 20 s on 16 vCPUs (AMD EPYC).", "Together these used 65 vCPU-minutes."]}}